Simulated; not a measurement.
{"series": "Fluorite oxides, in a cell of 32 formula units, as a (111) film at 0% strain", "what_changes": "the host", "about": "These values are gathered from the members' own records, and the series may have further members that aren't given here. A pair of members is compared in the methods that have both. The methods disagree on it if two put it in opposite orders, each by more than any stated margin, and it's otherwise too close to tell if one is within that margin. Signs are counted likewise. A percentage is null where the mean size is within the margin. Agreement between methods doesn't show that they're right.", "quantities": [{"quantity": "the monoclinic (P2₁/c) phase's energy over that of the polar phase in the film's named orientation, in meV per formula unit", "methods_and_checks": ["DFT, from structures that the learned potential PET-MAD proposed. Each semilocal functional has its own relaxations, and any other method is a single point on those of r²SCAN+rVV10. A film is a bulk cell, strained from its own composition's stress-free polar phase. This phase takes its lowest orientation on that plane in r²SCAN+rVV10, while the polar one that it's set against isn't turned. The other methods mostly keep that orientation, which needn't be their lowest. The nearest checks against measurements follow, for r²SCAN+rVV10. The tetragonal phase's energy over the monoclinic's at 0 K, against the heats of that change in hot HfO2 and ZrO2: 28% too high on 2 values (mark 30%); the change is 98% off. This missed our marks. Whether the dopants with which one lab found a high remanent polarisation (Y, La, Sr, Ba, Nd, Sm and Er) favour polar over monoclinic HfO2, at 6.25%, more than those with a low one (Al, Ga, In, Mg, Co and Ni): 42 of 42 pairs go the right way. This met our marks. The order within either group wasn't tested. Which way HfO2's phases move with more Y, Sr, Ba, Mg or Ce, against experiment: 5 of 6 go the right way. This met our marks. The wrong one is Mg's."], "members": [{"member": "Hf0.5Zr0.5O2", "note": "Its own record lists a doubt. The cell that is listed as the monoclinic phase is strongly distorted, and lies 31% of the way to the tetragonal phase.", "r²SCAN": 26.6, "PBEsol": 36.9, "LDA": 59.2, "HSE06": 13.2}, {"member": "HfO2", "note": "Its own record lists a doubt. The cell that is listed as the monoclinic phase is strongly distorted, and lies 28% of the way to the tetragonal phase.", "r²SCAN": 24.4, "PBEsol": 35.7, "LDA": 58.4, "HSE06": 9.7}, {"member": "ZrO2", "note": "Its own record lists a doubt. The cell that is listed as the monoclinic phase is strongly distorted, and lies 37% of the way to the tetragonal phase.", "r²SCAN": 27.6, "PBEsol": 36.7, "LDA": 58.0, "HSE06": 16.1}]}, {"quantity": "the tetragonal (P4₂/nmc) phase's energy over that of the polar phase in the film's named orientation, in meV per formula unit", "methods_and_checks": ["DFT, from structures that the learned potential PET-MAD proposed. Each semilocal functional has its own relaxations, and any other method is a single point on those of r²SCAN+rVV10. A film is a bulk cell, strained from its own composition's stress-free polar phase. This phase takes its lowest orientation on that plane in r²SCAN+rVV10, while the polar one that it's set against isn't turned. The other methods mostly keep that orientation, which needn't be their lowest. The nearest checks against measurements follow, for r²SCAN+rVV10. The tetragonal phase's energy over the monoclinic's at 0 K, against the heats of that change in hot HfO2 and ZrO2: 28% too high on 2 values (mark 30%); the change is 98% off. This missed our marks. Whether the dopants with which one lab found a high remanent polarisation (Y, La, Sr, Ba, Nd, Sm and Er) favour polar over monoclinic HfO2, at 6.25%, more than those with a low one (Al, Ga, In, Mg, Co and Ni): 42 of 42 pairs go the right way. This met our marks. The order within either group wasn't tested. Which way HfO2's phases move with more Y, Sr, Ba, Mg or Ce, against experiment: 5 of 6 go the right way. This met our marks. The wrong one is Mg's."], "members": [{"member": "Hf0.5Zr0.5O2", "r²SCAN+rVV10": 54.5, "r²SCAN": 56.8, "PBEsol": 51.3, "LDA": 40.9, "HSE06": 54.7}, {"member": "HfO2", "r²SCAN+rVV10": 81.8, "r²SCAN": 83.0, "PBEsol": 75.9, "LDA": 69.6, "HSE06": 77.7}, {"member": "ZrO2", "r²SCAN+rVV10": 27.8, "r²SCAN": 31.0, "PBEsol": 27.1, "LDA": 12.6, "HSE06": 32.5}], "agreement": {"margin": 2.0, "all methods": {"on_each_member's_sign": {"agree": 3, "disagree": 0}, "on_each_pair's_order": {"agree": 3, "disagree": 0}}, "r²SCAN against r²SCAN+rVV10": {"on_each_member's_sign": {"agree": 3, "disagree": 0}, "on_each_pair's_order": {"agree": 3, "disagree": 0}, "mean_difference": 2.23, "mean_absolute_difference_as_percent_of_the_mean_size": 4.1, "mean_absolute_difference_in_changes_between_members_as_percent_of_their_mean_size": 3.7}, "PBEsol against r²SCAN+rVV10": {"on_each_member's_sign": {"agree": 3, "disagree": 0}, "on_each_pair's_order": {"agree": 3, "disagree": 0}, "mean_difference": -3.27, "mean_absolute_difference_as_percent_of_the_mean_size": 6.0, "mean_absolute_difference_in_changes_between_members_as_percent_of_their_mean_size": 9.6}, "LDA against r²SCAN+rVV10": {"on_each_member's_sign": {"agree": 3, "disagree": 0}, "on_each_pair's_order": {"agree": 3, "disagree": 0}, "mean_difference": -13.7, "mean_absolute_difference_as_percent_of_the_mean_size": 25.0, "mean_absolute_difference_in_changes_between_members_as_percent_of_their_mean_size": 5.6}, "HSE06 against r²SCAN+rVV10": {"on_each_member's_sign": {"agree": 3, "disagree": 0}, "on_each_pair's_order": {"agree": 3, "disagree": 0}, "mean_difference": 0.267, "mean_absolute_difference_as_percent_of_the_mean_size": 5.5, "mean_absolute_difference_in_changes_between_members_as_percent_of_their_mean_size": 16.3}}}, {"quantity": "the best-oriented polar phase's energy over that of the polar phase in the film's named orientation, in meV per formula unit", "methods_and_checks": ["DFT, from structures that the learned potential PET-MAD proposed. Each semilocal functional has its own relaxations, and any other method is a single point on those of r²SCAN+rVV10. A film is a bulk cell, strained from its own composition's stress-free polar phase. This phase takes its lowest orientation on that plane in r²SCAN+rVV10, while the polar one that it's set against isn't turned. The other methods mostly keep that orientation, which needn't be their lowest. The nearest checks against measurements follow, for r²SCAN+rVV10. The tetragonal phase's energy over the monoclinic's at 0 K, against the heats of that change in hot HfO2 and ZrO2: 28% too high on 2 values (mark 30%); the change is 98% off. This missed our marks. Whether the dopants with which one lab found a high remanent polarisation (Y, La, Sr, Ba, Nd, Sm and Er) favour polar over monoclinic HfO2, at 6.25%, more than those with a low one (Al, Ga, In, Mg, Co and Ni): 42 of 42 pairs go the right way. This met our marks. The order within either group wasn't tested. Which way HfO2's phases move with more Y, Sr, Ba, Mg or Ce, against experiment: 5 of 6 go the right way. This met our marks. The wrong one is Mg's."], "members": [{"member": "Hf0.5Zr0.5O2", "r²SCAN+rVV10": 0.0, "r²SCAN": 0.0, "PBEsol": 0.0, "LDA": 0.0, "HSE06": 0.0}, {"member": "HfO2", "r²SCAN+rVV10": 0.0, "r²SCAN": 0.0, "PBEsol": 0.0, "LDA": 0.0, "HSE06": 0.0}, {"member": "ZrO2", "r²SCAN+rVV10": 0.0, "r²SCAN": 0.0, "PBEsol": 0.0, "LDA": 0.0, "HSE06": 0.0}], "agreement": {"margin": 2.0, "all methods": {"on_each_member's_sign": {"agree": 0, "disagree": 0, "too_close_to_tell": 3}, "on_each_pair's_order": {"agree": 0, "disagree": 0, "too_close_to_tell": 3}}, "r²SCAN against r²SCAN+rVV10": {"on_each_member's_sign": {"agree": 0, "disagree": 0, "too_close_to_tell": 3}, "on_each_pair's_order": {"agree": 0, "disagree": 0, "too_close_to_tell": 3}, "mean_difference": 0.0, "mean_absolute_difference_as_percent_of_the_mean_size": null, "mean_absolute_difference_in_changes_between_members_as_percent_of_their_mean_size": null}, "PBEsol against r²SCAN+rVV10": {"on_each_member's_sign": {"agree": 0, "disagree": 0, "too_close_to_tell": 3}, "on_each_pair's_order": {"agree": 0, "disagree": 0, "too_close_to_tell": 3}, "mean_difference": 0.0, "mean_absolute_difference_as_percent_of_the_mean_size": null, "mean_absolute_difference_in_changes_between_members_as_percent_of_their_mean_size": null}, "LDA against r²SCAN+rVV10": {"on_each_member's_sign": {"agree": 0, "disagree": 0, "too_close_to_tell": 3}, "on_each_pair's_order": {"agree": 0, "disagree": 0, "too_close_to_tell": 3}, "mean_difference": 0.0, "mean_absolute_difference_as_percent_of_the_mean_size": null, "mean_absolute_difference_in_changes_between_members_as_percent_of_their_mean_size": null}, "HSE06 against r²SCAN+rVV10": {"on_each_member's_sign": {"agree": 0, "disagree": 0, "too_close_to_tell": 3}, "on_each_pair's_order": {"agree": 0, "disagree": 0, "too_close_to_tell": 3}, "mean_difference": 0.0, "mean_absolute_difference_as_percent_of_the_mean_size": null, "mean_absolute_difference_in_changes_between_members_as_percent_of_their_mean_size": null}}}, {"quantity": "the polar phase's gap, in eV", "methods_and_checks": ["DFT, from structures that the learned potential PET-MAD proposed. Each semilocal functional has its own relaxations, and any other method is a single point on those of r²SCAN+rVV10. A film is a bulk cell, strained from its own composition's stress-free polar phase. The gap counts a defect's level. The nearest checks against measurements follow. The HSE06 gap, against a film of Hf0.5Zr0.5O2: 6% too high on 1 value (mark 10%). This met our marks."], "members": [{"member": "Hf0.5Zr0.5O2", "r²SCAN+rVV10": 4.58, "r²SCAN": 4.58, "PBEsol": 4.03, "LDA": 4.06, "HSE06": 5.72}, {"member": "HfO2", "r²SCAN+rVV10": 4.98, "r²SCAN": 4.98, "PBEsol": 4.38, "LDA": 4.37, "HSE06": 6.14}, {"member": "ZrO2", "r²SCAN+rVV10": 4.4, "r²SCAN": 4.4, "PBEsol": 3.87, "LDA": 3.9, "HSE06": 5.52}], "agreement": {"margin": 0.03, "all methods": {"on_each_member's_sign": {"agree": 3, "disagree": 0}, "on_each_pair's_order": {"agree": 3, "disagree": 0}}, "r²SCAN against r²SCAN+rVV10": {"on_each_member's_sign": {"agree": 3, "disagree": 0}, "on_each_pair's_order": {"agree": 3, "disagree": 0}, "mean_difference": 0.0, "mean_absolute_difference_as_percent_of_the_mean_size": 0.0, "mean_absolute_difference_in_changes_between_members_as_percent_of_their_mean_size": 0.0}, "PBEsol against r²SCAN+rVV10": {"on_each_member's_sign": {"agree": 3, "disagree": 0}, "on_each_pair's_order": {"agree": 3, "disagree": 0}, "mean_difference": -0.56, "mean_absolute_difference_as_percent_of_the_mean_size": 12.0, "mean_absolute_difference_in_changes_between_members_as_percent_of_their_mean_size": 12.1}, "LDA against r²SCAN+rVV10": {"on_each_member's_sign": {"agree": 3, "disagree": 0}, "on_each_pair's_order": {"agree": 3, "disagree": 0}, "mean_difference": -0.543, "mean_absolute_difference_as_percent_of_the_mean_size": 11.7, "mean_absolute_difference_in_changes_between_members_as_percent_of_their_mean_size": 19.0}, "HSE06 against r²SCAN+rVV10": {"on_each_member's_sign": {"agree": 3, "disagree": 0}, "on_each_pair's_order": {"agree": 3, "disagree": 0}, "mean_difference": 1.14, "mean_absolute_difference_as_percent_of_the_mean_size": 24.5, "mean_absolute_difference_in_changes_between_members_as_percent_of_their_mean_size": 6.9}}}, {"quantity": "the barrier to uniform reversal by the tetragonal structure, in meV per formula unit", "methods_and_checks": ["DFT, from structures that the learned potential PET-MAD proposed. Each semilocal functional has its own relaxations, and any other method is a single point on those of r²SCAN+rVV10. A film is a bulk cell, strained from its own composition's stress-free polar phase. A barrier is its top over the starting state, so it leaves out the larger climb from any lower structure on the way. Barriers have no measured values. The nearest checks against measurements follow, for r²SCAN+rVV10. The steepest slope of a uniform reversal's energy against its polarisation, on the route where it's least, against the coercive fields along c of (111) HfO2 films with Ce, Y or Zr: 7.7 times as large on 5 values (mark 50%). This missed our marks. Films switch by nuclei and moving walls."], "members": [{"member": "Hf0.5Zr0.5O2", "r²SCAN+rVV10": 62.6, "r²SCAN": 61.4, "PBEsol": 59.5, "LDA": 57.6, "HSE06": 60.0}, {"member": "HfO2", "r²SCAN+rVV10": 86.2, "r²SCAN": 85.0, "PBEsol": 80.4, "LDA": 79.7, "HSE06": 81.0}, {"member": "ZrO2", "r²SCAN+rVV10": 42.7, "r²SCAN": 41.2, "PBEsol": 42.0, "LDA": 39.8, "HSE06": 41.2}], "agreement": {"margin": 2.0, "all methods": {"on_each_member's_sign": {"agree": 3, "disagree": 0}, "on_each_pair's_order": {"agree": 3, "disagree": 0}}, "r²SCAN against r²SCAN+rVV10": {"on_each_member's_sign": {"agree": 3, "disagree": 0}, "on_each_pair's_order": {"agree": 3, "disagree": 0}, "mean_difference": -1.3, "mean_absolute_difference_as_percent_of_the_mean_size": 2.0, "mean_absolute_difference_in_changes_between_members_as_percent_of_their_mean_size": 0.7}, "PBEsol against r²SCAN+rVV10": {"on_each_member's_sign": {"agree": 3, "disagree": 0}, "on_each_pair's_order": {"agree": 3, "disagree": 0}, "mean_difference": -3.2, "mean_absolute_difference_as_percent_of_the_mean_size": 5.0, "mean_absolute_difference_in_changes_between_members_as_percent_of_their_mean_size": 11.7}, "LDA against r²SCAN+rVV10": {"on_each_member's_sign": {"agree": 3, "disagree": 0}, "on_each_pair's_order": {"agree": 3, "disagree": 0}, "mean_difference": -4.8, "mean_absolute_difference_as_percent_of_the_mean_size": 7.5, "mean_absolute_difference_in_changes_between_members_as_percent_of_their_mean_size": 8.3}, "HSE06 against r²SCAN+rVV10": {"on_each_member's_sign": {"agree": 3, "disagree": 0}, "on_each_pair's_order": {"agree": 3, "disagree": 0}, "mean_difference": -3.1, "mean_absolute_difference_as_percent_of_the_mean_size": 4.9, "mean_absolute_difference_in_changes_between_members_as_percent_of_their_mean_size": 8.5}}}, {"quantity": "the barrier to uniform reversal across the cation planes, in meV per formula unit", "methods_and_checks": ["DFT, from structures that the learned potential PET-MAD proposed. Each semilocal functional has its own relaxations, and any other method is a single point on those of r²SCAN+rVV10. A film is a bulk cell, strained from its own composition's stress-free polar phase. A barrier is its top over the starting state, so it leaves out the larger climb from any lower structure on the way. Barriers have no measured values. The nearest checks against measurements follow, for r²SCAN+rVV10. The steepest slope of a uniform reversal's energy against its polarisation, on the route where it's least, against the coercive fields along c of (111) HfO2 films with Ce, Y or Zr: 7.7 times as large on 5 values (mark 50%). This missed our marks. Films switch by nuclei and moving walls."], "members": [{"member": "Hf0.5Zr0.5O2", "r²SCAN+rVV10": 151.6, "r²SCAN": 164.3, "PBEsol": 155.5, "LDA": 154.0, "HSE06": 182.9}, {"member": "HfO2", "r²SCAN+rVV10": 171.1, "r²SCAN": 184.4, "PBEsol": 173.4, "LDA": 171.7, "HSE06": 200.3}, {"member": "ZrO2", "r²SCAN+rVV10": 133.0, "r²SCAN": 145.4, "PBEsol": 138.3, "LDA": 137.2, "HSE06": 166.5}], "agreement": {"margin": 2.0, "all methods": {"on_each_member's_sign": {"agree": 3, "disagree": 0}, "on_each_pair's_order": {"agree": 3, "disagree": 0}}, "r²SCAN against r²SCAN+rVV10": {"on_each_member's_sign": {"agree": 3, "disagree": 0}, "on_each_pair's_order": {"agree": 3, "disagree": 0}, "mean_difference": 12.8, "mean_absolute_difference_as_percent_of_the_mean_size": 8.4, "mean_absolute_difference_in_changes_between_members_as_percent_of_their_mean_size": 2.4}, "PBEsol against r²SCAN+rVV10": {"on_each_member's_sign": {"agree": 3, "disagree": 0}, "on_each_pair's_order": {"agree": 3, "disagree": 0}, "mean_difference": 3.83, "mean_absolute_difference_as_percent_of_the_mean_size": 2.5, "mean_absolute_difference_in_changes_between_members_as_percent_of_their_mean_size": 7.9}, "LDA against r²SCAN+rVV10": {"on_each_member's_sign": {"agree": 3, "disagree": 0}, "on_each_pair's_order": {"agree": 3, "disagree": 0}, "mean_difference": 2.4, "mean_absolute_difference_as_percent_of_the_mean_size": 1.6, "mean_absolute_difference_in_changes_between_members_as_percent_of_their_mean_size": 9.4}, "HSE06 against r²SCAN+rVV10": {"on_each_member's_sign": {"agree": 3, "disagree": 0}, "on_each_pair's_order": {"agree": 3, "disagree": 0}, "mean_difference": 31.3, "mean_absolute_difference_as_percent_of_the_mean_size": 20.6, "mean_absolute_difference_in_changes_between_members_as_percent_of_their_mean_size": 11.3}}}, {"quantity": "the barrier on the lowest free path found, in meV per formula unit", "methods_and_checks": ["DFT, from structures that the learned potential PET-MAD proposed. Each semilocal functional has its own relaxations, and any other method is a single point on those of r²SCAN+rVV10. A film is a bulk cell, strained from its own composition's stress-free polar phase. A barrier is its top over the starting state, so it leaves out the larger climb from any lower structure on the way. On a free path the rows of atoms needn't reverse in step, so its barrier depends on the cell's size. The main method is r²SCAN+rVV10. The other methods have only the saddle that is highest in the main one. Barriers have no measured values. The nearest checks against measurements follow, for r²SCAN+rVV10. The steepest slope of a uniform reversal's energy against its polarisation, on the route where it's least, against the coercive fields along c of (111) HfO2 films with Ce, Y or Zr: 7.7 times as large on 5 values (mark 50%). This missed our marks. Films switch by nuclei and moving walls."], "members": [{"member": "Hf0.5Zr0.5O2", "r²SCAN+rVV10": 57.8, "r²SCAN": 62.1, "PBEsol": 57.2, "LDA": 57.0}, {"member": "HfO2", "r²SCAN+rVV10": 62.4, "r²SCAN": 66.7, "PBEsol": 61.2, "LDA": 61.1}, {"member": "ZrO2", "r²SCAN+rVV10": 42.4, "r²SCAN": 41.0, "PBEsol": 41.7, "LDA": 39.4, "HSE06": 40.9}]}, {"quantity": "the polarisation that reverses by the tetragonal structure, in μC/cm²", "methods_and_checks": ["DFT, from structures that the learned potential PET-MAD proposed. Each semilocal functional has its own relaxations, and any other method is a single point on those of r²SCAN+rVV10. A film is a bulk cell, strained from its own composition's stress-free polar phase. The nearest checks against measurements follow, for r²SCAN+rVV10. The polarisation by the tetragonal route, against spontaneous ones inferred from Y-doped HfO2 films: 12% off on 3 values (mark 20%). This met our marks. That polarisation, against √3 times the remanent one of (111) HfO2 films with Ce, Y or Zr: 2.1 times as large on 5 values (mark 20%); the changes are 46% off; 2 of 2 go the right way. This missed our marks. A remanent value counts only the part of a film that is polar and switches."], "members": [{"member": "Hf0.5Zr0.5O2", "r²SCAN+rVV10": 53.8, "r²SCAN": 52.0, "PBEsol": 54.5, "LDA": 56.6}, {"member": "HfO2", "r²SCAN+rVV10": 53.9, "r²SCAN": 52.1, "PBEsol": 54.4, "LDA": 56.8}, {"member": "ZrO2", "r²SCAN+rVV10": 53.7, "r²SCAN": 51.7, "PBEsol": 54.5, "LDA": 56.4}], "agreement": {"margin": 0.3, "all methods": {"on_each_member's_sign": {"agree": 3, "disagree": 0}, "on_each_pair's_order": {"agree": 0, "disagree": 0, "too_close_to_tell": 3}}, "r²SCAN against r²SCAN+rVV10": {"on_each_member's_sign": {"agree": 3, "disagree": 0}, "on_each_pair's_order": {"agree": 0, "disagree": 0, "too_close_to_tell": 3}, "mean_difference": -1.87, "mean_absolute_difference_as_percent_of_the_mean_size": 3.5, "mean_absolute_difference_in_changes_between_members_as_percent_of_their_mean_size": null}, "PBEsol against r²SCAN+rVV10": {"on_each_member's_sign": {"agree": 3, "disagree": 0}, "on_each_pair's_order": {"agree": 0, "disagree": 0, "too_close_to_tell": 3}, "mean_difference": 0.667, "mean_absolute_difference_as_percent_of_the_mean_size": 1.2, "mean_absolute_difference_in_changes_between_members_as_percent_of_their_mean_size": null}, "LDA against r²SCAN+rVV10": {"on_each_member's_sign": {"agree": 3, "disagree": 0}, "on_each_pair's_order": {"agree": 0, "disagree": 0, "too_close_to_tell": 3}, "mean_difference": 2.8, "mean_absolute_difference_as_percent_of_the_mean_size": 5.2, "mean_absolute_difference_in_changes_between_members_as_percent_of_their_mean_size": null}}}, {"quantity": "the polarisation that reverses across the cation planes, in μC/cm²", "methods_and_checks": ["DFT, from structures that the learned potential PET-MAD proposed. Each semilocal functional has its own relaxations, and any other method is a single point on those of r²SCAN+rVV10. A film is a bulk cell, strained from its own composition's stress-free polar phase. The nearest checks against measurements follow, for r²SCAN+rVV10. The polarisation by the tetragonal route, against spontaneous ones inferred from Y-doped HfO2 films: 12% off on 3 values (mark 20%). This met our marks. That polarisation, against √3 times the remanent one of (111) HfO2 films with Ce, Y or Zr: 2.1 times as large on 5 values (mark 20%); the changes are 46% off; 2 of 2 go the right way. This missed our marks. A remanent value counts only the part of a film that is polar and switches."], "members": [{"member": "Hf0.5Zr0.5O2", "r²SCAN+rVV10": 67.3, "r²SCAN": 68.5, "PBEsol": 66.9, "LDA": 66.8}, {"member": "HfO2", "r²SCAN+rVV10": 68.1, "r²SCAN": 69.3, "PBEsol": 67.7, "LDA": 67.4}, {"member": "ZrO2", "r²SCAN+rVV10": 66.4, "r²SCAN": 67.8, "PBEsol": 66.2, "LDA": 66.1}], "agreement": {"margin": 0.3, "all methods": {"on_each_member's_sign": {"agree": 3, "disagree": 0}, "on_each_pair's_order": {"agree": 3, "disagree": 0}}, "r²SCAN against r²SCAN+rVV10": {"on_each_member's_sign": {"agree": 3, "disagree": 0}, "on_each_pair's_order": {"agree": 3, "disagree": 0}, "mean_difference": 1.27, "mean_absolute_difference_as_percent_of_the_mean_size": 1.9, "mean_absolute_difference_in_changes_between_members_as_percent_of_their_mean_size": 11.8}, "PBEsol against r²SCAN+rVV10": {"on_each_member's_sign": {"agree": 3, "disagree": 0}, "on_each_pair's_order": {"agree": 3, "disagree": 0}, "mean_difference": -0.333, "mean_absolute_difference_as_percent_of_the_mean_size": 0.5, "mean_absolute_difference_in_changes_between_members_as_percent_of_their_mean_size": 11.8}, "LDA against r²SCAN+rVV10": {"on_each_member's_sign": {"agree": 3, "disagree": 0}, "on_each_pair's_order": {"agree": 3, "disagree": 0}, "mean_difference": -0.5, "mean_absolute_difference_as_percent_of_the_mean_size": 0.7, "mean_absolute_difference_in_changes_between_members_as_percent_of_their_mean_size": 23.5}}}]}